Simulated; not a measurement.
{"series": "Capture at the levels of Li_Ga–H_i in β-Ga₂O₃", "what_changes": "the charge", "about": "These values are gathered from the members' own records, and the series may have further members that aren't given here. A pair of members is compared in the methods that have both. The methods disagree on it if two put it in opposite orders, each by more than any stated margin, and it's otherwise too close to tell if one is within that margin. Signs are counted likewise. A percentage is null where the mean size is within the margin. Agreement between methods doesn't show that they're right.", "quantities": [{"quantity": "the level above the valence band, in eV", "methods_and_checks": ["DFT, in supercells of 120 to 224 sites, with the screened hybrid HSE06, r²SCAN with 1/ε∞ of exact exchange (DD-r²SCAN), the middle-range hybrid HISS and plain r²SCAN. Each has its own band edges and its own curves, along the line between the two charges' minima. A small v is a vacancy. HSE06's levels passed their lab check, missing 55 measured ones, mostly in Si, Ge and GaN, by 0.13 eV on average (10% of the gap), while HISS's and r²SCAN's failed it. HSE06's differences within a host missed by 0.14 eV, nearly their own mean size, its only three in oxides were about 0.4 eV too shallow, and no gate oxide or silicon nitride was checked."], "members": [{"member": "(+2/+1)", "note": "It lies on site 1 of Ga's 2 kinds (4 O at a mean 1.84 Å in the crystal). Its own record has further notes. It's outside the gap in r²SCAN. The search for starts, in HSE06 or r²SCAN, met a state well under its own lowest Li_Ga–H_i(+2), at this charge or another, in which the host had rearranged further or another defect had formed. That state wasn't taken as a start.", "HSE06": 0.63, "DD-r²SCAN": 1.05, "HISS": 1.18, "r²SCAN": -0.5}, {"member": "(+1/0)", "note": "It lies on site 1 of Ga's 2 kinds (4 O at a mean 1.84 Å in the crystal). Its own record has further notes.", "HSE06": 1.06, "DD-r²SCAN": 1.84, "HISS": 1.64, "r²SCAN": 0.33}, {"member": "(0/-1)", "note": "It lies on site 1 of Ga's 2 kinds (4 O at a mean 1.84 Å in the crystal). Its own record has further notes.", "HSE06": 1.34, "DD-r²SCAN": 2.14, "HISS": 1.95}]}, {"quantity": "the mean of the two charges' relaxation energies, in eV", "methods_and_checks": ["DFT, in supercells of 120 to 224 sites, with the screened hybrid HSE06, r²SCAN with 1/ε∞ of exact exchange (DD-r²SCAN), the middle-range hybrid HISS and plain r²SCAN. Each has its own band edges and its own curves, along the line between the two charges' minima. A small v is a vacancy. These missed their lab check: 20 in HSE06, mostly in GaN, were too large by 0.17 eV on average (53% of their mean), as an offset and not a factor, though changes within a host were good to 28%."], "members": [{"member": "(+2/+1)", "note": "It lies on site 1 of Ga's 2 kinds (4 O at a mean 1.84 Å in the crystal). Its own record has further notes. HSE06's rests on an extended curve."}, {"member": "(+1/0)", "note": "It lies on site 1 of Ga's 2 kinds (4 O at a mean 1.84 Å in the crystal). Its own record has further notes. r²SCAN's rests on an extended curve.", "HSE06": 1.19, "DD-r²SCAN": 1.38, "HISS": 1.44, "r²SCAN": 0.79}, {"member": "(0/-1)", "note": "It lies on site 1 of Ga's 2 kinds (4 O at a mean 1.84 Å in the crystal). Its own record has further notes. r²SCAN's rests on an extended curve.", "HSE06": 1.2, "DD-r²SCAN": 1.38, "HISS": 1.44, "r²SCAN": 0.88}]}, {"quantity": "the classical barrier to capturing an electron, in eV, where the level is in the gap and the curves give one under 2.5", "methods_and_checks": ["DFT, in supercells of 120 to 224 sites, with the screened hybrid HSE06, r²SCAN with 1/ε∞ of exact exchange (DD-r²SCAN), the middle-range hybrid HISS and plain r²SCAN. Each has its own band edges and its own curves, along the line between the two charges' minima. A small v is a vacancy. These missed their lab check: half of 16 in HSE06 were 0.12 to 2.3 eV where the measured activation energy is under 0.09, so a high one doesn't show that the real capture is slow."], "members": [{"member": "(+2/+1)", "note": "It lies on site 1 of Ga's 2 kinds (4 O at a mean 1.84 Å in the crystal). Its own record has further notes. HSE06's rests on an extended curve.", "HSE06": 0.03}, {"member": "(+1/0)", "note": "It lies on site 1 of Ga's 2 kinds (4 O at a mean 1.84 Å in the crystal). Its own record has further notes. HSE06's, DD-r²SCAN's and HISS's rest on an extended curve."}, {"member": "(0/-1)", "note": "It lies on site 1 of Ga's 2 kinds (4 O at a mean 1.84 Å in the crystal). Its own record has further notes."}]}, {"quantity": "the classical barrier to capturing a hole, in eV, where the level is in the gap and the curves give one under 2.5", "methods_and_checks": ["DFT, in supercells of 120 to 224 sites, with the screened hybrid HSE06, r²SCAN with 1/ε∞ of exact exchange (DD-r²SCAN), the middle-range hybrid HISS and plain r²SCAN. Each has its own band edges and its own curves, along the line between the two charges' minima. A small v is a vacancy. These missed their lab check: half of 16 in HSE06 were 0.12 to 2.3 eV where the measured activation energy is under 0.09, so a high one doesn't show that the real capture is slow."], "members": [{"member": "(+2/+1)", "note": "It lies on site 1 of Ga's 2 kinds (4 O at a mean 1.84 Å in the crystal). Its own record has further notes. HSE06's rests on an extended curve."}, {"member": "(+1/0)", "note": "It lies on site 1 of Ga's 2 kinds (4 O at a mean 1.84 Å in the crystal). Its own record has further notes. DD-r²SCAN's, HISS's and r²SCAN's rest on an extended curve.", "HSE06": 0.0, "DD-r²SCAN": 0.07, "HISS": 0.02, "r²SCAN": 0.07}, {"member": "(0/-1)", "note": "It lies on site 1 of Ga's 2 kinds (4 O at a mean 1.84 Å in the crystal). Its own record has further notes. HSE06's, DD-r²SCAN's, HISS's and r²SCAN's rest on an extended curve.", "HSE06": 0.01, "HISS": 0.07, "r²SCAN": 0.0}]}]}